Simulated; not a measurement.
{"material": "amorphous Ta₀.₉Si₀.₁O₁.₇₈N₀.₄₅ on GaN", "family": "amorphous insulators on GaN and silicon carbide", "design": {"channel": "GaN", "host": "Ta", "guest": "Si", "share": 0.1, "nitrogen": 0.2}, "what": "band alignment of amorphous Ta₀.₉Si₀.₁O₁.₇₈N₀.₄₅ on GaN(0001)", "method": "The line-up is the mean of 10 stacks in r²SCAN, and the insulator's edges are the median of 6 vibrating cells in dielectric-dependent PBE0. All were quenched with the learned potential PET-MAD. The channel's edges are HSE06's, with spin–orbit coupling. The code is our DFT code, but for the channel's lattice and spin–orbit shift and the permittivity, which are VASP's. The interfaces are abrupt, with no interlayer. A stack has a gap if r²SCAN gives it over 0.3 eV at its one k-point. The others are averaged in, and the barriers are unsound if they are the majority. The optical permittivity is from r²SCAN in VASP.", "check_against_measurements": {"summary": "Barriers for holes were compared with 18 photoemission values from three groups, mostly of simple oxides on GaN. A change of insulator within one group's values was 0.63 eV off, against 1.03 eV for predicting no change, but among the metal oxides alone it was hardly better than predicting no change. Barriers for electrons failed the same check (1.6 eV off, no better than no change), and oxynitrides, the interface's own dipole and the other properties are unchecked.", "properties": {"barrier for holes": {"bar": "missed, with an error in a change of 0.63 eV, where 0.5 was allowed and predicting no change gives 1.03", "least_change_taken_as_resolved": "0.65 eV"}}, "failed": {"barrier for electrons": "an error in a change of 1.63 eV, against a bar of 0.50 and 1.60 for predicting no change"}}, "known_limit": "Against 12 measured cases on GaN and SiC, ten of this method's conduction edges were within about 0.8 eV, as often high as low. MgO's was about 3 eV too low, and that of an oxide of Al and Ti 1.5 eV too high. So a change in the barrier for electrons between insulators was no better than predicting none.", "caveats": ["By our own rule, a cell is partly crystallised if its cations' strongest Bragg peak is over half a perfect crystal's. Glassy ones have 0.15 to 0.4 of it, and some lie between.", "The hybrid's gaps of these glasses can miss those of real films by about 2 eV either way. Silica's is 9.9 eV against a measured 8.9 (Afanas'ev and Stesmans, 2000), and MgO's barriers on GaN are 2.3 eV for holes and 0.1 for electrons, against a measured 1.2 and 2.8 (Supardan and colleagues, 2019)."], "against_photoemission": "This very pair wasn't compared. In the check's Ta₂O₅ on GaN, the insulator's conduction edge over the channel's valence edge is 0.78 eV above one group's measured value, and the barrier for holes is 0.44 eV above one group's measured value. Nitrogen moves the valence edge, and this design may miss by another amount.", "percent_of_stacks_with_a_gap": 100.0, "channel_gap_ev": 3.154, "values": {"electron_barrier_ev": 0.983, "hole_barrier_ev": 0.107, "insulator_gap_ev": 4.243, "density_g_cm3": 6.982, "optical_permittivity": 4.517}, "standard_errors_of_sampling": {"electron_barrier_ev": 0.068, "hole_barrier_ev": 0.1, "insulator_gap_ev": 0.093, "density_g_cm3": 0.132, "optical_permittivity": 0.103}, "partly_crystallised_but_counted_with_the_rest": {"stacks": "0 of 10", "cells_of_the_glass": "0 of 6"}, "definitions": "The barrier for holes is the channel's valence edge less the insulator's, and that for electrons is the insulator's conduction edge less the channel's. By our own rule, the glass's valence edge passes over one filled level for every 20 anions, which in oxides usually puts it 0.2 to 0.7 eV under the highest, and with nitrogen can put it further. Its conduction edge passes over up to as many empty levels that are spread over fewer than ten atoms.", "run_times": ["r²SCAN and HSE06 on the channel's crystal in our DFT code (4 atoms): 11 s on 16 vCPUs (Intel Xeon).", "melt, quench and vibrations of the glass with PET-MAD, 6 runs (100 atoms): 990 to 1,736 s each on 4 vCPUs (AMD EPYC, Intel Xeon).", "r²SCAN relaxation of the glass in our DFT code, 6 runs (100 atoms): 246 to 789 s each on 16 vCPUs (Intel Xeon).", "levels of the glass in our DFT code, once with HSE06 and twice with dielectric-dependent PBE0, 6 runs (100 atoms): 361 to 984 s each on 16 vCPUs (Intel Xeon).", "melt and quench of the insulator on the channel with PET-MAD, 10 runs (283 atoms): 893 to 1,478 s each on 16 vCPUs (AMD EPYC, Intel Xeon).", "r²SCAN relaxation of the stack in our DFT code, 10 runs (373 atoms): 427 to 1,465 s each on 16 vCPUs (Intel Xeon)."]}